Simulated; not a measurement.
{"formula": "PuHfCl6", "space_group": "C2/m", "property": "band gap", "method": {"name": "HSE06, without phonons or spin–orbit coupling", "program": "dft"}, "notes": ["HSE06 exaggerates a metal's splitting of the spins, and can make a half-metal of one that really has no such gap, or no moments.", "The calculation keeps the crystal's symmetry, so it could miss a gap that needs orbitals or charges to order, or atoms to pair.", "The remaining notes are on the crystal's structure and ground state.", "A partly filled 5f shell has several states in r²SCAN, and a calculation can end in one that is up to 0.1 eV per atom above the lowest, with another gap and another ranking of the magnetic orders. In our tests, r²SCAN's volumes for metals with moments on plutonium ran from 6% too small to 10% too large.", "The ground state's moments on plutonium are the spins alone, without the orbital moments that spin–orbit coupling brings. The real moments on plutonium, and their order, may be quite different, and in many such metals they vanish.", "DFT can miss strong correlation in the 5f bands of plutonium, so the real states at the Fermi level may be quite different.", "Without a U, r²SCAN+rVV10 can turn an insulating oxide or halide with moments into a metal.", "r²SCAN+rVV10 can give a metal moments that are too large, or that the real one lacks, and can choose the wrong order."], "caution": "Some of these results are doubtful; see the notes after them.", "values": {"band_gap_eV": 0.0, "gap_of_one_spin_eV": 5.32}, "structure": {"cell": {"a": 6.635, "b": 10.734, "c": 6.429, "beta": 106.89}, "sites": [["Pu", "2a", 0, 0, 0], ["Hf", "2d", 0, 0.5, 0.5], ["Cl", "4i", 0.2461, 0, 0.712], ["Cl", "8j", 0.206, 0.3356, 0.7417]], "relaxed_in": "r²SCAN+rVV10", "starting_structure": "a calculated one from the Alexandria database"}, "ground_state": {"method": "r²SCAN+rVV10", "program": "dft", "energy_above_hull_meV_per_atom": 66, "band_gap_eV": 0.0, "band_gap_with_spin_orbit_eV": 0.0, "magnetic_order": "ferromagnetic", "kind_of_order_is_decided_in_this_method": false}, "notes_on_the_results": {"notes": ["The bands touch, cross or nearly do, so any gap is under 0.05 eV.", "The band edges aren't followed once the gap has closed, so how far the bands overlap or have crossed is unknown.", "It is a half-metal in HSE06: the minority spin has a gap of 5.32 eV, with the Fermi level about 4.7 eV above the gap's lower edge.", "In r²SCAN+rVV10 it is a half-metal too.", "The remaining notes are on the crystal's structure and ground state.", "The magnetic order is undecided, since the lowest states are too close to rank with confidence."], "on_the_method": {"known_error": "In our tests HSE06 and r²SCAN disagreed on which magnets are half-metals, as on Co₂MnSi and Co₂FeSi, and we have no test of one spin's gap against measurement."}}, "run_times": {"this_property": ["HSE06 single point with band energies, 2 runs (8 atoms, 84 k-points, bands at 13 k-points, spin-polarised): 8.8 to 15 min each on 16 vCPUs (Intel Xeon).", "PBEsol+U single point, 3 runs (8 atoms, 18 k-points, spin-polarised): 11 to 20 s each on 4 vCPUs (Intel Xeon), summing to 46 s.", "PBEsol+U search for the lowest filling of the orbitals (8 atoms, 18 k-points, spin-polarised, light settings): 46 s on 4 vCPUs (Intel Xeon).", "Together these used 6.5 vCPU-hours."]}}